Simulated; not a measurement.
{"formula": "Tl4Y3PuTe8", "space_group": "R-3m", "property": "magnetic ground state among collinear orders", "method": {"name": "r²SCAN+rVV10", "program": "dft", "known_error": "On compounds of Ce, Yb and the actinides in our tests, it told rightly whether a magnet has a net moment or is an antiferromagnet in 29 of 41, and gave moments to 30 of 43 that have no magnetic order."}, "notes": ["The moments are spins alone, and a site's is that within a sphere whose radius is about 0.4 of its atom's shortest bond.", "The values with spin–orbit coupling rest on a further run, with no atom moved and the spins started along c. All the others leave it out. A small change in an actinide's spin doesn't show that the coupling matters little.", "A partly filled 5f shell has several states in r²SCAN, and a calculation can end in one that is up to 0.1 eV per atom above the lowest, with another gap and another ranking of the magnetic orders.", "The moments on plutonium are the spins alone, without the orbital moment, which opposes the spin and is usually as large or larger. The real moments on plutonium, and their order, may be quite different, or they may vanish. With five 5f electrons plutonium's real moment is about 1 μB at most, and with six it is zero, so a larger spin here doesn't mean a larger real moment."], "caution": "Some of these results are doubtful; see the notes after them.", "structure": {"cell": {"a": 8.886, "c": 24.179}, "sites": [["Tl", "3a", 0, 0, 0], ["Tl", "9e", 0.5, 0, 0], ["Y", "9d", 0.5, 0, 0.5], ["Pu", "3b", 0, 0, 0.5], ["Te", "6c", 0, 0, 0.2385], ["Te", "18h", 0.1643, 0.8357, 0.0943]], "relaxed_in": "r²SCAN+rVV10", "starting_structure": "a calculated one from the Alexandria database"}, "values": {"magnetic_order": "antiferromagnetic", "kind_of_order_is_decided_in_this_method": true, "net_moment_μB_per_formula_unit": 0.0, "site_moments_μB": {"Pu": [4.98, -4.98]}, "with_spin_orbit": {"sizes_of_spin_moments_μB": {"Pu": 4.8}}, "without_it_on_the_same_k_points": {"sizes_of_spin_moments_μB": {"Pu": 4.99}}, "list_of_orders_from_another_structure_or_filling": [{"order": "the ground state's order (spins opposed in 2/3 of the Pu–Pu pairs at 8.90 Å and 1/3 at 9.54 Å)", "energy_meV_per_magnetic_atom": -226}, {"order": "spins opposed in 2/3 of the Pu–Pu pairs at 8.90 Å and 2/3 at 9.54 Å", "energy_meV_per_magnetic_atom": -224}, {"order": "spins opposed in none of the Pu–Pu pairs at 8.90 Å and all at 9.54 Å", "energy_meV_per_magnetic_atom": -1.7}, {"order": "parallel spins", "energy_meV_per_magnetic_atom": 0}]}, "ground_state": {"method": "r²SCAN+rVV10", "program": "dft", "energy_above_hull_meV_per_atom": 0}, "notes_on_the_results": {"notes": ["By their coarse meshes of k-points, the list's energies can be several meV off.", "Spins are opposed in 2/3 of the Pu–Pu pairs at 8.89 Å and in 1/3 at 9.55 Å. The spins form alternating (101) layers, 7.3 Å apart. With its spins parallel, the net moment is 5.00 μB per formula unit, which counts the spin outside the spheres too.", "This is the lowest state found from six collinear starts. The list's distances and energies, per Pu, are from rougher runs with fewer k-points, on the structure to which parallel spins first relaxed. With the two compared states relaxed and with the full k-points, this state lies 3.1 meV per Pu below parallel spins. In the list, the states at −1.7 and 0 are metals.", "Parallel spins gain 224 meV per Pu on leaving the crystal's symmetry, under which the electrons share a degenerate level's orbitals equally. That comes from filling some of those orbitals rather than others, together with the distortion, and mostly from the filling if the atoms hardly move. The comparison of the orders allows for it.", "Spin–orbit coupling, which the search of orders leaves out, splits an f shell's levels by itself, so the real crystal may gain nothing by distorting.", "In its magnetic order, a distortion shifts atoms by up to 0.01 Å, which is averaged out in the structure that is given.", "The list is from before parallel spins gained 224 meV per Pu, so its differences hold much of that gain, and aren't couplings of the spins.", "The ground state's band edges weren't searched for again with spin–orbit coupling, so its gap with that may be too wide.", "In r²SCAN+rVV10, a gap as narrow as this crystal's is often half the real one, or less."]}}